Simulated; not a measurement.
{"formula": "HfZrSe4", "space_group": "C2/m", "property": "surface energy and band edges", "of": {"face": "(1 0 0)", "termination": "2 Se, with HfZr at 1.56 Å beneath it as cut"}, "method": {"name": "r²SCAN+rVV10 on a slab, with HSE06 for the band edges that are marked so", "program": "dft", "known_error": "In our tests on ten faces, ionisation energies were on average 0.4 eV off in HSE06 and 0.8 in r²SCAN, and up to 1.1 and 1.7 too low (MgO), and seven faces' affinities 0.3 and 0.4 eV off on average, and up to 0.9 and 1.2; the surface energy is untested."}, "notes": ["Layers, chains or molecules can stay where the learned potential left them, with forces under the limit, so the outer atoms' moves are unsure.", "The cut breaks no bond between nearest neighbours.", "The slab is bare and stoichiometric. A learned potential (PET-OMat) chose its cut and starting positions, from which r²SCAN+rVV10 relaxed it, with its middle held. A reconstruction may have been missed.", "The remaining notes are on the crystal's structure and ground state.", "With spin–orbit coupling a gap in r²SCAN+rVV10 is usually too narrow, so it needn't be nearer the real one than the gap without."], "caution": "The crystal's structure or ground state is in some doubt; see the notes after the results.", "structure": {"cell": {"a": 12.894, "b": 3.772, "c": 6.534, "beta": 99.74}, "sites": [["Hf", "2a", 0, 0, 0], ["Zr", "2d", 0, 0.5, 0.5], ["Se", "4i", 0.1232, 0, 0.3718], ["Se", "4i", 0.3773, 0, 0.1231]], "relaxed_in": "r²SCAN+rVV10", "starting_structure": "a calculated one from the Alexandria database", "slab": {"atoms": 18, "thickness_A": 19.1, "surface_cell": {"a": 3.77, "b": 6.53, "gamma": 90.0}}}, "values": {"surface_energy_J_per_m2": 0.14, "cleavage_energy_meV_per_A2": 17.8, "ionisation_energy_eV": 5.89, "electron_affinity_eV": 5.3, "ionisation_energy_hse06_eV": 6.08, "electron_affinity_hse06_eV": 5.15, "gap_at_face_eV": 0.59, "tensile_surface_stress_averaged_over_directions_N_per_m": 0.0, "outer_atoms_move_out_from_slab_middle_A": {"Se": 0.01}}, "ground_state": {"method": "r²SCAN+rVV10", "program": "dft", "energy_above_hull_meV_per_atom": 10, "magnetic_order": "none"}, "notes_on_the_results": {"notes": ["The values leave out spin–orbit coupling, which takes the crystal's gap from 0.59 to 0.43 eV, and can move both band edges.", "The remaining notes are on the crystal's structure and ground state.", "Another structure of this formula, one built by analogy in space group P2/m, lies 9 meV per atom below the crystal.", "At its size, the gap in r²SCAN+rVV10 is typically 20 to 40% too narrow, by our tests, and can be under half the real one."]}, "run_times": {"this_property": ["The learned potential PET-OMat, first guess at the structure, which DFT may not use (6 atoms): 13 s on 4 vCPUs (AMD EPYC).", "The learned potential PET-OMat, screening and relaxations of candidate slabs (at most 128 atoms, 15 faces): 2.0 min on 16 vCPUs (Intel Xeon).", "r²SCAN+rVV10 relaxation in a fixed cell, 2 runs (24 k-points, cell with vacuum): 21 s (12 atoms, 4 steps) and 21 s (18 atoms, 2 steps) on 16 vCPUs (Intel Xeon).", "r²SCAN+rVV10 single point, 3 runs: from 17 s (12 atoms, 15 k-points, cell with vacuum) to 55 s (12 atoms, 40 k-points, cell with vacuum) on 4 vCPUs (Intel Xeon), summing to 2.0 min.", "r²SCAN+rVV10 single point (18 atoms, 40 k-points, cell with vacuum): 10 s on 16 vCPUs (AMD EPYC).", "r²SCAN+rVV10 single point with band energies (18 atoms, 40 k-points, bands at 26 k-points, cell with vacuum): 30 s on 16 vCPUs (Intel Xeon).", "r²SCAN+rVV10 single point with band energies, 2 runs (6 atoms, bands at 1 k-point): 12 s (96 k-points) and 25 s (128 k-points) on 4 vCPUs (Intel Xeon).", "HSE06 single point with band energies (6 atoms, 96 k-points, bands at 2 k-points): 26 s on 16 vCPUs (AMD EPYC).", "HSE06 single point (12 atoms, 15 k-points, cell with vacuum): 32 s on 16 vCPUs (Intel Xeon).", "Together these used 81 vCPU-minutes."]}}